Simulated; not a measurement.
{"formula": "ZrTi2Ga", "space_group": "P2/m", "property": "electric field gradients and quadrupole couplings", "method": {"name": "r²SCAN", "program": "dft", "known_error": "In our tests on 74 crystals, 83 quadrupole couplings of various elements lay typically 10% from the measured ones, and within 25% four times in five, though small ones can be far off."}, "notes": ["The gradients are for atoms at rest. Vzz is the tensor's principal value of largest size. A coupling is the size of eQVzz/h, for the isotope's tabulated quadrupole moment Q (Stone, IAEA, INDC(NDS)-0833, 2021). A site's number counts its element's sites in the structure's order."], "caution": "Some of these results are doubtful; see the notes after them.", "values": {"sites": {"Zr": {"Vzz_1e21_V_per_m2": -2.71, "asymmetry": 0.32, "isotope": "91Zr", "quadrupole_coupling_size_MHz": 11.5, "highest_NQR_line_MHz": 3.39}, "Ti1": {"Vzz_1e21_V_per_m2": 2.21, "asymmetry": 0.48, "isotope": "49Ti", "quadrupole_coupling_size_MHz": 13.2, "highest_NQR_line_MHz": 2.77}, "Ti2": {"Vzz_1e21_V_per_m2": -2.12, "asymmetry": 0.76, "isotope": "49Ti", "quadrupole_coupling_size_MHz": 12.7, "highest_NQR_line_MHz": 2.55}, "Ga": {"Vzz_1e21_V_per_m2": 6.1, "asymmetry": 0.29, "Vzz_axis": "along b", "isotope": "69Ga", "quadrupole_coupling_size_MHz": 25.2, "highest_NQR_line_MHz": 12.8}}}, "structure": {"cell": {"a": 4.772, "b": 3.162, "c": 9.555, "beta": 93.05}, "sites": [["Zr", "2m", 0.2415, 0, 0.3906], ["Ti", "2m", 0.2866, 0, 0.8926], ["Ti", "2n", 0.1999, 0.5, 0.1232], ["Ga", "2n", 0.264, 0.5, 0.6612]], "relaxed_in": "r²SCAN", "starting_structure": "a calculated one from the Alexandria database"}, "ground_state": {"method": "r²SCAN", "program": "dft", "energy_above_hull_meV_per_atom": 94, "magnetic_order": "none"}, "notes_on_the_results": {"notes": ["By Löwdin's projections, Ga's p orbital along the axis of Vzz holds 0.75 electrons, and the two across it 0.96 each on average. These counts move charge from anions to cations, so they compare only between sites with like neighbours, and to about 0.03 electron. In our tests such counts followed large changes of a gradient, but not always those of about 10%.", "At Zr, Ti1 and Ti2, a coarser mesh of k-points may change the gradient by up to a quarter, or by 0.04 × 10²¹ V/m² where it is small."]}, "run_times": {"this_property": ["r²SCAN single point with electric field gradients, 2 runs (8 atoms): 20 s (2,744 k-points) and 28 s (1,300 k-points) on 16 vCPUs.", "r²SCAN single point (8 atoms, 616 k-points): 16 s on 16 vCPUs (Intel Xeon).", "Together these used 17 vCPU-minutes."]}}